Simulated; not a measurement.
{"step": "RhCl(PF3)* → RhCl* + PF3*", "face": "MnP-type RhSi(011)", "about": "Part of a network of reactions for the thermal atomic layer deposition of RhSi on itself. The slab was cut from the crystal at rev-vdW-DF2's lattice (a = 5.570, b = 3.107, c = 6.393 Å), and is 7.0 Å thick, with its lowest 50% of atoms held and Si outermost. In rev-vdW-DF2 it had the lowest surface energy of 38 endings of 9 low-index faces that aren't polar, each in its smallest cell, at chemical potentials midway between those of the film's equilibria with its two neighbouring solids. In rev-vdW-DF2's tests of this slab with Cl, CO and an adatom, a finer k-mesh than the energies' moved an energy of adsorption by up to 0.02 eV (1.2%), and more held layers by 0.05 eV (3.8%), where the percentages are of those energies' mean size. The film is taken to be this form of the crystal, though it may grow in another, or be amorphous.", "method": "Plane-wave PAW DFT in our DFT code. rev-vdW-DF2 made the structures and vibrations, from starts that learned potentials proposed, and r²SCAN+rVV10, optB88-vdW and RPBE are single points on those structures. optB88-vdW is close kin to rev-vdW-DF2, so their agreement shows little, and RPBE has no dispersion, so it binds large fragments too weakly. A star marks what is adsorbed. Each fragment is alone in its cell on a clean face, where a film that grows is crowded and rough. Energies are electronic, with no zero-point energy unless they say so. The slab is Rh48Si48, with its lowest 48 atoms held, in a cell of 1.58 nm² by 25 Å, with a dipole correction. Its k-mesh is 2×2 shifted for structures and 2×2 shifted for energies, which are extrapolated from a Gaussian smearing of 0.2 eV. Each energy had a search for lower electronic states. rev-vdW-DF2's also tested for a magnet, and the other methods have spin only where it found one. Wavenumbers are with the slab held still, so by the reduced mass the stretch of a bond to one of its atoms is too low, by up to about half where that atom is much the lighter. Reactants and products are each at their lowest found, and apart, from runs that aren't among those timed here. Atoms count as bonded within 1.22 times the sum of their covalent radii plus 0.1 Å, and hollows of different stacking aren't told apart.", "search": "The learned potential PET-MAD began 18 scans and 40 guesses with the bonds half made, and refined the lowest, which it also tried at 24 other places. Another learned potential climbed from 32 copies of the lowest tops. DFT tried 4 of the lowest paths, and a lower one may exist. Moves between sites and conformers are taken to be faster than the step. One calculator jumped between all these structures, which is the likely cause of any warning on its trajectory's energy.", "known_errors": ["Against 15 barriers of small molecules on Ru, Rh, Ir and NiAl, derived from measurements (three are those of functionals that match molecular beams, one of them RPBE), the mean absolute error was 0.41 eV (46% of the mean size) in rev-vdW-DF2, 0.50 (55%) in r²SCAN+rVV10, 0.35 (39%) in optB88-vdW and 0.16 (18%) in RPBE. On average rev-vdW-DF2 put the 7 from the gas 0.56 eV (77%) too low, the 5 splittings on the surface 0.29 eV (31%) too low and the 3 recombinations 0.28 eV (22%) too high. In rev-vdW-DF2, 29 differences between them of over 0.2 eV (0.87 on average) were 58% off, and 86% had the right sign. So rev-vdW-DF2 missed our pass mark (0.2 eV and 25%, with differences under 50% off and 85% right in sign). RPBE met it. Trends between faces are barely tested. No measured case had a halogen, a precursor or a large ligand, or was on Mo or a silicide.", "In all 26 whole reactions that were checked against tabulated enthalpies (of metal halides, carbonyls and RuO₄), all four methods put the way from the gaseous precursor to the film too far uphill, by a mean 1.6 to 1.9 eV a molecule (47% to 57% of the mean size). Their spread doesn't show this error, and how it's shared among the steps is unknown.", "A random 162 steps were searched again on PET-MAD alone, about three times as hard and from another seed. In rev-vdW-DF2 its top was over 0.1 eV lower (about 14% of a typical barrier) in 24, and that much higher in 11. Only 10 of the lower ones were converged saddles that lead to the products, and those were at most 0.5 eV lower.", "As a test of the program alone, VASP made r²SCAN+rVV10 single points on the same structures for 1099 steps of smaller fragments without spin. Its barriers differed from our DFT code's by a mean 0.004 eV (0.6% of their mean size), and by at most 0.03."], "outcome": "The top is a saddle that was converged on DFT's forces, with a negative curvature along its mode. DFT relaxations from its two sides gave the structures before and after it. Those could stop at 0.05 eV/Å, so either may be a shelf and no true minimum. The Rh–P distance is already 3.11 Å in the minimum before this saddle, which is past what counts as a bond. DFT also followed that first stretch, and its top lies 0.16 eV lower in rev-vdW-DF2.", "top_above_the_reactants_eV": {"rev-vdW-DF2": 1.49, "r²SCAN+rVV10": 1.54, "optB88-vdW": 1.41, "RPBE": 1.4, "range": "0.14 eV, 10% of their mean size (0.13 eV without RPBE)"}, "reaction_energy_eV": {"rev-vdW-DF2": 0.52, "r²SCAN+rVV10": 0.57, "optB88-vdW": 0.5, "RPBE": 0.51, "range": "0.07 eV, 13% of their mean size (0.07 eV without RPBE)", "signs": "agree"}, "rates": {"about": "By transition-state theory, at kT/h over the highest in free energy of the top and the two sides, with no tunnelling, diffusion or count of equivalent paths. Where two fragments meet, a constant is per site, and is to be multiplied by both coverages. The adsorbate's atoms vibrate harmonically on a rigid slab, with imaginary modes and those under 50 cm⁻¹ raised to that, which understates the entropy of what is loosely bound.", "°C": [200, 300, 400], "forward": {"rev-vdW-DF2_zero_point_change_to_the_top_eV": -0.01, "rev-vdW-DF2_prefactor_over_the_top_at_300_°C_per_s": "1.7e+12", "log10_rate_constant_per_s": {"rev-vdW-DF2": [-3.5, -0.7, 1.2], "r²SCAN+rVV10": [-4.0, -1.2, 0.8], "optB88-vdW": [-2.7, -0.1, 1.8], "RPBE": [-2.5, 0.1, 1.9], "range": [1.5, 1.3, 1.1], "range_without_RPBE": [1.3, 1.1, 1.0]}}, "backward": {"rev-vdW-DF2_zero_point_change_to_the_top_eV": -0.01, "rev-vdW-DF2_prefactor_over_the_top_at_300_°C_per_s": "1.1e+12", "log10_rate_constant_per_s": {"rev-vdW-DF2": [1.8, 3.6, 4.8], "r²SCAN+rVV10": [1.8, 3.6, 4.8], "optB88-vdW": [2.4, 4.1, 5.3], "RPBE": [2.6, 4.2, 5.4], "range": [0.8, 0.6, 0.6], "range_without_RPBE": [0.6, 0.5, 0.5]}}}, "in_rev-vdW-DF2": {"apart": {"RhCl(PF3)*": "Rh to 4 Rh and 2 Si; Cl to 1 Rh", "RhCl*": "Rh to 4 Rh and 2 Si", "PF3*": "P to 1 Rh"}, "along_the_path": {"before": {"eV_against_the_top_on_the_structures_mesh": -0.17, "parting_Rh1–P4_Å": 3.11, "bonded": "Rh to 2 Rh and 2 Si; Cl to 1 Si; P to 1 Rh"}, "top": {"eV_against_the_top_on_the_structures_mesh": 0.0, "parting_Rh1–P4_Å": 3.75, "bonded": "Rh to 2 Rh and 2 Si; Cl to 1 Si; P to 1 Rh"}, "after": {"eV_against_the_top_on_the_structures_mesh": -0.88, "parting_Rh1–P4_Å": 5.84, "bonded": "Rh to 4 Rh and 2 Si; P to 1 Rh"}}, "at_the_top": {"bonds_to_the_slab_Å": {"Rh1–Si(s)": [2.2, 2.98], "Rh1–Rh(s)": [2.52, 3.04], "Cl2–Si(s)": [2.2], "P4–Rh(s)": [2.23]}, "own_bonds_Å": {"Rh1–Cl2": 2.55, "F3–P4": 1.59, "P4–F5": 1.59, "P4–F6": 1.58}, "bader_charge_e": -1.0, "bader_charges_e": {"Rh1": -0.29, "Cl2": -0.66, "F3": -0.81, "P4": 2.37, "F5": -0.81, "F6": -0.8}, "work_function_eV": {"clean": 4.84, "with_it": 4.96}, "d_band_centre_of_the_bonded_atoms_when_clean_eV": -2.07, "largest_move_of_a_slab_atom_Å": 0.35, "wavenumbers_cm-1": "27i 43 52 71 107 124 138 176 177 193 198 258 330 363 484 771 798 800", "structure_Å": "Rh1 0.00 0.00 1.43; Cl2 -1.12 -2.13 2.26; F3 -5.13 0.45 2.27; P4 -3.65 0.81 1.82; F5 -3.62 2.30 2.35; F6 -2.95 0.18 3.11; Rh(s) -0.25 -0.71 -0.98; Rh(s) 1.48 1.83 -0.50; Si(s) -2.00 -1.87 0.26; Si(s) -0.77 1.72 0.29; Rh(s) -2.79 0.38 -0.19"}}, "run_times": ["a search for a fragment's poses with the learned potential PET-MAD (102 atoms): 679 s on 16 vCPUs (Intel Xeon).", "a search for a step's saddles with the learned potential PET-MAD (102 atoms): 1,906 s on 16 vCPUs (AMD EPYC).", "rev-vdW-DF2 search for a saddle and its ends in our DFT code, with the learned potential PET-MAD choosing the steps, 2 runs (102 atoms): 1,523 to 1,621 s each on 16 vCPUs (AMD EPYC).", "rev-vdW-DF2 relaxation of a slab in our DFT code (96 atoms): 34 s on 16 vCPUs (AMD EPYC).", "rev-vdW-DF2 single point on a slab in our DFT code, with a search for lower electronic states, 3 runs (96 to 102 atoms): 30 to 926 s each on 16 vCPUs (AMD EPYC, Intel Xeon).", "r²SCAN+rVV10 single point on a slab in our DFT code, with a search for lower electronic states, 2 runs (96 to 102 atoms): 138 to 155 s each on 16 vCPUs (AMD EPYC).", "optB88-vdW single point on a slab in our DFT code, with a search for lower electronic states, 2 runs (96 to 102 atoms): 26 to 39 s each on 16 vCPUs (AMD EPYC).", "RPBE single point on a slab in our DFT code, with a search for lower electronic states, 2 runs (96 to 102 atoms): 19 to 47 s each on 16 vCPUs (AMD EPYC, Intel Xeon).", "searches for saddles and their ends with a learned potential, and not DFT (102 atoms): 12 s on one shared H100.", "rev-vdW-DF2 force constants of an adsorbate by finite differences in our DFT code (102 atoms): 2,456 s on 16 vCPUs (Intel Xeon)."]}